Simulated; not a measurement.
{"material": "amorphous Co₆₁Ti₁₈Zr₁₁Hf₁₀", "nominal_atomic_percent": {"Co": 61.0, "Hf": 10.0, "Ti": 18.0, "Zr": 11.0}, "how_its_cells_were_made": "The learned potential PET-OMat-S 1.0 cooled 4 melts of about 100 atoms (starting temperature 1900 to 2100 K) at 15 to 17 K/ps, with its pressure corrected to DFT's, to 45% of their starting temperature, and then to 300 K in a few ps. VASP, in r²SCAN at one k-point, with collinear spin from a ferromagnetic start, then relaxed each glass's atoms and volume at 0 K. So fast a quench leaves more disorder than a real glass has, and the composition may really crystallise or unmix.", "cell": "Number 4 of 4. One cell's values scatter about the glass's.", "atoms_in_the_cell": {"Co": 62, "Hf": 10, "Ti": 18, "Zr": 11}, "structure": {"method": "A learned potential's quench, relaxed in r²SCAN by VASP.", "cubic_cell_side_angstrom": 11.188, "positions_angstrom": {"Co": [[5.47, 7.12, 0.62], [9.66, 5.87, 0.88], [10.85, 6.66, 4.79], [2.98, 10.33, 3.39], [6.89, 2.8, 0.21], [8.84, 2.4, 4.34], [0.63, 10.92, 10.9], [4.98, 1.76, 10.13], [6.79, 4.84, 4.68], [5.83, 9.32, 1.23], [8.67, 6.98, 9.99], [6.79, 9.13, 3.51], [3.86, 7.83, 8.43], [8.06, 10.57, 2.1], [6.28, 0.69, 6.73], [11.06, 8.2, 8.94], [1.19, 4.3, 7.95], [4.59, 8.93, 10.35], [2.02, 1.53, 7.41], [10.63, 7.61, 2.41], [1.96, 3.93, 1.75], [1.28, 9.11, 1.5], [5.56, 11.15, 2.78], [11.01, 3.85, 0.74], [8.75, 6.86, 6.07], [0.36, 4.58, 5.72], [7.32, 9.53, 6.14], [6.23, 4.12, 9.27], [0.44, 9.61, 3.85], [2.86, 2.84, 9.1], [3.46, 6.56, 10.58], [2.02, 4.9, 3.94], [3.58, 5.08, 8.56], [9.88, 3.68, 7.8], [4.27, 6.5, 4.71], [7.2, 3.46, 6.69], [11.01, 5.27, 2.92], [4.41, 4.12, 4.88], [7.63, 0.0, 4.46], [1.78, 4.5, 10.38], [2.37, 2.01, 0.32], [6.74, 7.51, 7.63], [3.35, 8.14, 1.19], [2.79, 8.83, 5.44], [4.79, 8.23, 6.39], [1.99, 9.04, 7.72], [6.52, 6.33, 2.79], [3.61, 10.61, 6.91], [11.1, 2.18, 6.28], [8.12, 10.73, 8.16], [9.9, 10.47, 6.0], [10.74, 8.02, 0.06], [8.75, 6.38, 3.53], [7.43, 1.58, 2.3], [6.99, 8.64, 10.1], [9.33, 1.2, 9.6], [10.71, 6.19, 7.23], [3.85, 1.32, 5.4], [5.92, 3.78, 2.3], [10.23, 9.9, 1.73], [5.12, 1.81, 1.3], [1.69, 6.58, 8.97]], "Hf": [[0.15, 2.88, 3.57], [8.09, 7.97, 1.36], [11.18, 10.83, 8.14], [1.5, 0.16, 5.34], [4.08, 5.51, 2.37], [8.94, 3.77, 10.35], [2.36, 6.32, 6.48], [1.88, 7.5, 3.58], [9.17, 8.8, 4.27], [4.25, 4.01, 11.01]], "Ti": [[5.39, 5.54, 6.84], [7.23, 1.91, 8.79], [8.76, 1.36, 6.54], [6.64, 7.34, 5.02], [5.65, 6.47, 9.48], [8.96, 8.5, 7.8], [10.82, 5.64, 9.6], [1.08, 0.34, 2.11], [9.24, 4.47, 5.41], [6.87, 5.32, 0.49], [4.65, 8.38, 3.17], [8.07, 5.43, 8.07], [5.8, 9.89, 8.17], [0.28, 8.53, 6.26], [5.14, 10.4, 5.11], [2.3, 3.25, 5.84], [1.94, 8.75, 10.23], [9.93, 0.4, 3.8]], "Zr": [[6.67, 0.07, 11.06], [6.22, 2.19, 4.51], [3.1, 0.14, 9.22], [0.42, 2.32, 9.61], [3.61, 10.8, 0.93], [1.26, 6.29, 0.87], [4.74, 2.64, 7.47], [3.38, 2.19, 3.04], [9.76, 1.4, 0.94], [9.28, 9.91, 10.41], [8.54, 4.03, 2.46]]}}, "density": {"method": "The volume that VASP's r²SCAN gave after the learned potential's quench.", "known_error": "Against 31 measured amorphous metals it was 3% high on average, and its root-mean-square error in a change was 9%.", "g_per_cm3": 8.66}}